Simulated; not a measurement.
{"formula": "Ta4V2Au3C3", "space_group": "C2/c", "property": "plasma frequency and Fermi velocity", "method": {"name": "r²SCAN", "program": "The DFT code and BoltzTraP2 26.3.1", "known_error": "In our tests on 28 metals, its plasma frequencies missed the measured ones by 13% in the median and were mostly too high, most of all in the magnets Fe and FeSn, at 1.7 and 2.6 times the measured."}, "notes": ["BoltzTraP2 interpolated the bands from 10096 irreducible k-points. The sums over the Fermi surface are at 300 K, without spin–orbit coupling. The plasma frequency is Drude's, unscreened. All electrons are taken to have one mean free path λ, which isn't calculated. Correlations that make electrons heavier are left out."], "values": {"plasma_frequency_eV": 4.21, "rms_fermi_velocity_1e5_m_per_s": 4.05, "resistivity_times_mean_free_path_1e-16_ohm_m2": 12.0, "lowest_plasma_frequency_eV": 3.25, "highest_plasma_frequency_eV": 4.64, "resistivity_times_mean_free_path_along_best_axis_1e-16_ohm_m2": 10.0, "resistivity_times_mean_free_path_along_worst_axis_1e-16_ohm_m2": 18.8}, "structure": {"cell": {"a": 9.256, "b": 5.346, "c": 13.903, "beta": 102.78}, "sites": [["Ta", "8f", 0.1128, 0.0825, 0.0891], ["Ta", "8f", 0.2202, 0.0835, 0.411], ["V", "8f", 0.0586, 0.4163, 0.9241], ["Au", "4e", 0, 0.8941, 0.25], ["Au", "8f", 0.1557, 0.4275, 0.2498], ["C", "4c", 0.25, 0.25, 0], ["C", "8f", 0.0824, 0.2528, 0.5]], "relaxed_in": "r²SCAN", "starting_structure": "a calculated one from the Open Quantum Materials Database"}, "ground_state": {"method": "r²SCAN", "program": "dft", "energy_above_hull_meV_per_atom": 38, "magnetic_order": "none"}, "notes_on_the_results": {"notes": ["The plasma frequency is 4.64 eV at 2° from a, 4.59 along b and 3.25 at 2° from the normal to the ab plane, with a root mean square of 4.21. On their own k-mesh, these sums have 0.58 states per eV and atom at the Fermi level.", "The resistivity times λ is 10.0 × 10⁻¹⁶ Ω m² along a, 10.3 along b and 18.8 normal to the ab plane, with a harmonic mean of 12.0."]}, "run_times": {"this_property": ["r²SCAN single point with band energies, 28 runs (24 atoms, 144 k-points): from 28 s (bands at 164 k-points) to 6.0 min (bands at 776 k-points) on 16 vCPUs, summing to 67 min.", "BoltzTraP2, band interpolation and Boltzmann transport, 4 runs (24 atoms): from 3 s (11 bands, 70 irreducible k-points) to 8 s (12 bands, 1,214 irreducible k-points) on 4 vCPUs (Intel Xeon), summing to 18 s.", "BoltzTraP2, band interpolation and Boltzmann transport, 2 runs (24 atoms, 12 bands): 33 s (3,589 irreducible k-points) and 4.6 min (10,096 irreducible k-points) on 32 vCPUs (AMD EPYC).", "Together these used 21 vCPU-hours."]}}